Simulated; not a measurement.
{"formula": "Sc3Ni8Pd", "space_group": "R3m", "property": "plasma frequency and Fermi velocity", "method": {"name": "r²SCAN", "program": "The DFT code and BoltzTraP2 26.3.1", "known_error": "In our tests on 28 metals, its plasma frequencies missed the measured ones by 13% in the median and were mostly too high, most of all in the magnets Fe and FeSn, at 1.7 and 2.6 times the measured."}, "notes": ["BoltzTraP2 interpolated the bands from 396 irreducible k-points. The sums over the Fermi surface are at 300 K, without spin–orbit coupling. The plasma frequency is Drude's, unscreened. All electrons are taken to have one mean free path λ, which isn't calculated. Correlations that make electrons heavier are left out.", "These are the figures of the magnetic order that is given, and can change much with that order."], "caution": "The crystal's structure or ground state is in some doubt; see the notes after the results.", "structure": {"cell": {"a": 4.794, "c": 23.559}, "sites": [["Sc", "3a", 0, 0, 0], ["Sc", "3a", 0, 0, 0.131], ["Sc", "3a", 0, 0, 0.5167], ["Ni", "3a", 0, 0, 0.3198], ["Ni", "3a", 0, 0, 0.8195], ["Ni", "9b", 0.1667, 0.8333, 0.4033], ["Ni", "9b", 0.1684, 0.8316, 0.9023], ["Pd", "3a", 0, 0, 0.6358]], "relaxed_in": "r²SCAN", "starting_structure": "a calculated one from the Alexandria database"}, "values": {"plasma_frequency_eV": 2.57, "rms_fermi_velocity_1e5_m_per_s": 1.95, "resistivity_times_mean_free_path_1e-16_ohm_m2": 16.9, "lowest_plasma_frequency_eV": 2.44, "highest_plasma_frequency_eV": 2.63, "resistivity_times_mean_free_path_along_best_axis_1e-16_ohm_m2": 16.6, "resistivity_times_mean_free_path_along_worst_axis_1e-16_ohm_m2": 17.7, "spin_polarisation_of_current_percent": 8}, "ground_state": {"method": "r²SCAN", "program": "dft", "energy_above_hull_meV_per_atom": 1, "magnetic_order": "ferromagnetic", "kind_of_order_is_decided_in_this_method": false}, "notes_on_the_results": {"notes": ["The plasma frequency is 2.63 eV in the ab plane and 2.44 along c, with a root mean square of 2.57.", "The resistivity times λ is 16.6 × 10⁻¹⁶ Ω m² in the ab plane and 17.7 along c, with a harmonic mean of 16.9.", "The mean plasma frequency is 1.89 eV for the majority spin and 1.74 eV for the minority spin, which add in squares. In these sums the two spins have 0.20 and 0.66 states per eV and atom, with root-mean-square velocities of 2.98 and 1.51 × 10⁵ m/s. With one relaxation time, the current's spin polarisation is 8%, in favour of the majority spin.", "The remaining notes are on the crystal's structure and ground state.", "The magnetic order is undecided, since the lowest states are too close to rank with confidence. DFT often gives a metal weak moments that the real one lacks, so this one's may not be real."]}, "run_times": {"this_property": ["r²SCAN single point with band energies, 5 runs (12 atoms, 784 k-points, spin-polarised): from 42 s (bands at 58 k-points) to 1.7 min (bands at 320 k-points) on 16 vCPUs (AMD EPYC), summing to 6.1 min.", "BoltzTraP2, band interpolation and Boltzmann transport, 3 runs (12 atoms, 18 bands): from 6 s (58 irreducible k-points) to 7 s (396 irreducible k-points) on 4 vCPUs (AMD EPYC), summing to 19 s.", "Together these used 99 vCPU-minutes."]}}